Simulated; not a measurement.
{"formula": "Cr2MnIrN", "space_group": "Pmm2", "property": "plasma frequency and Fermi velocity", "method": {"name": "r²SCAN", "program": "The DFT code and BoltzTraP2 26.3.1", "known_error": "In our tests on 28 metals, its plasma frequencies missed the measured ones by 13% in the median and were mostly too high, most of all in the magnets Fe and FeSn, at 1.7 and 2.6 times the measured."}, "notes": ["BoltzTraP2 interpolated the bands from 729 irreducible k-points. The sums over the Fermi surface are at 300 K, without spin–orbit coupling. The plasma frequency is Drude's, unscreened. All electrons are taken to have one mean free path λ, which isn't calculated. Correlations that make electrons heavier are left out.", "These are the figures of the magnetic order that is given, and can change much with that order.", "The remaining notes are on the crystal's structure and ground state.", "A non-collinear magnetic order, of which none was calculated, may be lower.", "r²SCAN can give a metal moments that are too large, or that the real one lacks, and can choose the wrong order."], "values": {"plasma_frequency_eV": 2.96, "rms_fermi_velocity_1e5_m_per_s": 2.28, "resistivity_times_mean_free_path_1e-16_ohm_m2": 15.1, "lowest_plasma_frequency_eV": 1.92, "highest_plasma_frequency_eV": 3.79, "resistivity_times_mean_free_path_along_best_axis_1e-16_ohm_m2": 9.89, "resistivity_times_mean_free_path_along_worst_axis_1e-16_ohm_m2": 36.0}, "structure": {"cell": {"a": 3.879, "b": 3.914, "c": 3.956}, "sites": [["Cr", "1a", 0, 0, 0], ["Cr", "1c", 0.5, 0, 0.4691], ["Mn", "1b", 0, 0.5, 0.5285], ["Ir", "1d", 0.5, 0.5, 0.9943], ["N", "1a", 0, 0, 0.5025]], "relaxed_in": "r²SCAN", "starting_structure": "a calculated one from the Alexandria database"}, "ground_state": {"method": "r²SCAN", "program": "dft", "energy_above_hull_meV_per_atom": 132, "magnetic_order": "antiferromagnetic"}, "notes_on_the_results": {"notes": ["The plasma frequency is 3.79 eV along b, 2.89 along a and 1.92 along c, with a root mean square of 2.96. On their own k-mesh, these sums have 0.77 states per eV and atom at the Fermi level.", "The resistivity times λ is 9.89 × 10⁻¹⁶ Ω m² along b, 14.4 along a and 36.0 along c, with a harmonic mean of 15.1.", "The remaining notes are on the crystal's structure and ground state.", "The crystal's relaxation began in space group P4/mmm with 5 atoms in the primitive cell, and didn't keep that symmetry."]}, "run_times": {"this_property": ["r²SCAN single point with band energies, 6 runs (10 atoms, 770 k-points, spin-polarised): from 33 s (bands at 117 k-points) to 66 s (bands at 364 k-points) on 16 vCPUs (AMD EPYC), summing to 5.1 min.", "BoltzTraP2, band interpolation and Boltzmann transport, 3 runs (10 atoms, 14 bands): from 7 s (117 irreducible k-points) to 10 s (729 irreducible k-points) on 4 vCPUs (AMD EPYC), summing to 25 s.", "Together these used 83 vCPU-minutes."]}}